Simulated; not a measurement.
{"step": "SiH2I2* → SiHI2* + H*", "covered_by": "Cl*, 10 in the cell, or 8.5 a nm²", "face": "CoSi(100)", "about": "Part of a network of reactions for the thermal atomic layer deposition of CoSi on itself. The slab was cut from the crystal at rev-vdW-DF2's lattice (a = 4.419 Å), and is 7.5 Å thick, with its lowest 50% of atoms held and Co and Si outermost. In rev-vdW-DF2 it had the lowest surface energy, by only 1 to 3%, of 29 endings of 6 low-index faces that aren't polar, each in its smallest cell, at chemical potentials midway between those of the film's equilibria with its two neighbouring solids. In rev-vdW-DF2's tests of this slab with Cl, CO and an adatom, a finer k-mesh than the energies' moved an energy of adsorption by up to 0.008 eV (0.5%), a wider cell (where the site was the same) by 0.005 eV (0.3%), and more held layers by 0.01 eV (0.7%), where the percentages are of those energies' mean size. The clean slab has no moment in rev-vdW-DF2, but r²SCAN+rVV10 has a magnetic state that is 20 meV an atom lower, which isn't used.", "method": "Plane-wave PAW DFT in our DFT code. rev-vdW-DF2 made the structures and vibrations, from starts that learned potentials proposed, and r²SCAN+rVV10, optB88-vdW and RPBE are single points on those structures. optB88-vdW is close kin to rev-vdW-DF2, so their agreement shows little. RPBE has no dispersion, so it binds large fragments too weakly, to the slab and to each other. A star marks what is adsorbed. Energies are electronic, with no zero-point energy unless they say so. PET-MAD ran with D3 dispersion. The slab is Co48Si48, with its lowest 48 atoms held, in a cell of 1.17 nm² by 25 Å, with a dipole correction. Its k-mesh is 2×2 shifted for structures and 3×3 for energies, which are extrapolated from a Gaussian smearing of 0.2 eV. Each energy had a search for lower electronic states. rev-vdW-DF2's also tested for a magnet, and the other methods have spin only where it found one. In a bond or a structure the slab's atoms are marked (s) and the layer's (l), and z is from the slab's highest atom under the layer alone. Atoms count as bonded within 1.22 times the sum of their covalent radii plus 0.1 Å, and hollows of different stacking aren't told apart. Wavenumbers are with the slab held still, so by the reduced mass the stretch of a bond to one of its atoms is too low, by up to about half where that atom is much the lighter. The layer is held still too, so the stretch of a heavy atom's bond to one of its light atoms can be several times too low. The layer's copies are spectators, and whatever the equation names is added to them. Every structure has that same count, which stay whole on the slab but are arranged anew, and its energy is taken against the layer alone, as its own search arranged it, which needn't be the lowest way. What is added can squeeze the spectators into the rest of a small cell, which can cost more than on a wide face at this coverage. Only a metal atom that is added, bare or in a complex, may bond to spectators, and not if one of its ligands is their like. Any other bond to one counts as another species, and so as another step. Whether such a layer would form, or last at a process's temperature, isn't tested here. Each reactant and product is at its lowest found, in a cell of its own with the whole layer. But SiH2I2* was sought by landing the free molecule, so a lower form may lie behind a barrier. A path may pass through such a form, and the values still count from the given one.", "the_layer_alone_in_rev-vdW-DF2": {"copies_by_their_bonds": {"Cl to 1 Co and 1 Si": 8, "Cl to 1 Si": 2}, "it_rebuilds_the_face": "It moves atoms of the slab by up to about 1.1 Å."}, "search": "The learned potential PET-MAD began 18 scans and 40 guesses with the bonds half made, tried tops in 96 further arrangements of the spectators, and refined the lowest. DFT tried 1 of its lowest paths, and a lower one may exist. Moves between sites, of the spectators too, are taken to be faster than the step.", "known_errors": ["Against 15 barriers of small molecules on Ru, Rh, Ir and NiAl, derived from measurements (three are those of functionals that match molecular beams, one of them RPBE), the mean absolute error was 0.41 eV (46% of the mean size) in rev-vdW-DF2, 0.50 (55%) in r²SCAN+rVV10, 0.35 (39%) in optB88-vdW and 0.16 (18%) in RPBE. On average rev-vdW-DF2 put the 7 from the gas 0.56 eV (77%) too low, the 5 splittings on the surface 0.29 eV (31%) too low and the 3 recombinations 0.28 eV (22%) too high. In rev-vdW-DF2, 29 differences between them of over 0.2 eV (0.87 on average) were 58% off, and 86% had the right sign. So rev-vdW-DF2 missed our pass mark (0.2 eV and 25%, with differences under 50% off and 85% right in sign). RPBE met it. Trends between faces are barely tested. No measured case had a halogen, a precursor or a large ligand, or was on Mo or a silicide.", "That check is of clean faces. Among spectators only two values were checked, water's binding among O on Ru and CO's barrier to burning among O on Rh (with 0.44 of a layer, against the measured 0.5), and the mean absolute error was 0.18 eV (20% of the mean size) in rev-vdW-DF2, 0.33 (37%) in r²SCAN+rVV10, 0.18 (21%) in optB88-vdW and 0.27 (30%) in RPBE. These are too few for a pass.", "A lower arrangement may exist. A fragment that is no step's reactant has seldom had such a start.", "Of 161 random states and tops on covered faces, a search twice as long from another seed found one lower by over 0.1 eV for 29 (18%), by 1.12 eV at most, and only a higher one for 25. It found one for 1 of the 2 that had none.", "In 14 random cases with no spin in the narrower cells, VASP's r²SCAN+rVV10 gave the saddles' heights over their two ends within 0.008 eV of this program's on average (1.0% of their mean size), and 0.04 eV at worst."], "outcome": "The top is a saddle that was converged on DFT's forces, with a negative curvature along its mode. DFT relaxations from its two sides gave the structures before and after it. Those could stop at 0.05 eV/Å, so either may be a shelf and no true minimum.", "top_above_the_reactants_eV": {"covered": {"rev-vdW-DF2": 1.7, "r²SCAN+rVV10": 1.61, "optB88-vdW": 2.2, "RPBE": 3.16, "range": "1.55 eV, 72% of their mean size (0.59 eV without RPBE)"}, "clean": {"rev-vdW-DF2": 0.61, "r²SCAN+rVV10": 0.73, "optB88-vdW": 0.56, "RPBE": 0.61}}, "top_above_the_free_molecule_eV": {"covered": {"rev-vdW-DF2": 1.29, "r²SCAN+rVV10": 1.18, "optB88-vdW": 1.64, "RPBE": 3.37, "range": "2.19 eV, 117% of their mean size (0.46 eV without RPBE)", "signs": "agree"}, "clean": {"rev-vdW-DF2": -1.89, "r²SCAN+rVV10": -2.0, "optB88-vdW": -1.84, "RPBE": -0.61}}, "top_above_the_products_eV": {"covered": {"rev-vdW-DF2": 0.51, "r²SCAN+rVV10": 0.5, "optB88-vdW": 0.57, "RPBE": 0.67, "range": "0.17 eV, 30% of their mean size (0.07 eV without RPBE)"}, "clean": {"rev-vdW-DF2": 0.84, "r²SCAN+rVV10": 1.01, "optB88-vdW": 0.65, "RPBE": 0.77}}, "reaction_energy_eV": {"covered": {"rev-vdW-DF2": 1.19, "r²SCAN+rVV10": 1.1, "optB88-vdW": 1.63, "RPBE": 2.49, "range": "1.39 eV, 87% of their mean size (0.53 eV without RPBE)", "signs": "agree"}, "clean": {"rev-vdW-DF2": -0.23, "r²SCAN+rVV10": -0.28, "optB88-vdW": -0.1, "RPBE": -0.15}}, "rise_of_the_top_from_the_clean_face_eV": {"rev-vdW-DF2": 3.18, "r²SCAN+rVV10": 3.18, "optB88-vdW": 3.48, "RPBE": 3.98, "range": "0.80 eV, 23% of their mean size (0.30 eV without RPBE)", "signs": "agree"}, "entrance": {"about": "A rough estimate of what it costs to get through the layer. PET-MAD pressed the molecule through the layer onto the slab and lifted it off in several ways, and DFT relaxed only the highest point of the lowest one or two, with the height of its centre held and springs that keep its bonds from stretching far, which can raise it. A point whose layer then moved by over 0.8 Å is passed over, so the easiest way in may be lower. It lay 1.6 Å from the slab. That is no saddle, it includes any rearranging of the layer, and the factor has no entropy.", "above_the_free_molecule_eV": {"rev-vdW-DF2": 0.95, "r²SCAN+rVV10": 0.94, "optB88-vdW": 1.03, "RPBE": 2.68, "range": "1.74 eV, 124% of their mean size (0.09 eV without RPBE)", "signs": "agree"}, "°C": [200, 300, 400], "log10_Boltzmann_factor": {"rev-vdW-DF2": [-10.1, -8.3, -7.1], "r²SCAN+rVV10": [-10.1, -8.3, -7.1], "optB88-vdW": [-11.0, -9.1, -7.7], "RPBE": [-28.6, -23.6, -20.1], "range": [18.5, 15.3, 13.0], "range_without_RPBE": [0.9, 0.8, 0.6]}}, "rates": {"about": "By transition-state theory, at kT/h over the highest in free energy of the top and the two sides, with no tunnelling, diffusion or count of equivalent paths. Where two fragments meet, a constant is per site, and is to be multiplied by both coverages. The adsorbate's atoms vibrate harmonically on a rigid slab, with imaginary modes and those under 50 cm⁻¹ raised to that, which understates the entropy of what is loosely bound. They leave out the layer's own vibrations and the entropy of its arrangements.", "°C": [200, 300, 400], "forward": {"rev-vdW-DF2_zero_point_change_to_the_top_eV": -0.07, "rev-vdW-DF2_prefactor_over_the_top_at_300_°C_per_s": "1.6e+12", "log10_rate_constant_per_s": {"rev-vdW-DF2": [-5.2, -2.1, 0.1], "r²SCAN+rVV10": [-4.2, -1.3, 0.7], "optB88-vdW": [-10.5, -6.5, -3.7], "RPBE": [-20.7, -14.9, -10.9], "range": [16.5, 13.6, 11.6], "range_without_RPBE": [6.3, 5.2, 4.4]}}, "backward": {"rev-vdW-DF2_zero_point_change_to_the_top_eV": -0.05, "rev-vdW-DF2_prefactor_over_the_top_at_300_°C_per_s": "1.1e+13", "log10_rate_constant_per_s": {"rev-vdW-DF2": [8.0, 9.0, 9.6], "r²SCAN+rVV10": [8.1, 9.0, 9.7], "optB88-vdW": [7.4, 8.4, 9.2], "RPBE": [6.3, 7.6, 8.4], "range": [1.8, 1.4, 1.3], "range_without_RPBE": [0.7, 0.6, 0.5]}}, "from_the_gas": {"about": "Of an ideal gas that is trapped at every collision, and then either leaves or takes this step, on 15 sites a nm². It assumes a free way to where the path begins, which may be a ready hole in the layer, so the real chance may be orders of magnitude lower, as by the entrance's factor.", "collisions_per_site_and_s_at_10_Pa": [4800.0, 4400.0, 4000.0], "log10_chance_per_collision_if_the_way_in_is_free": {"rev-vdW-DF2": [-18.2, -15.7, -13.9], "r²SCAN+rVV10": [-17.1, -14.8, -13.1], "optB88-vdW": [-22.0, -18.8, -16.6], "RPBE": [-40.4, -34.0, -29.5], "range": [23.3, 19.2, 16.4], "range_without_RPBE": [4.9, 4.0, 3.5]}}}, "in_rev-vdW-DF2": {"apart": {"SiH2I2*": "it lies clear of the slab", "H*": "H to 2 Co", "SiHI2*": "Si to 1 Co"}, "along_the_path": {"before": {"eV_against_the_top_on_the_structures_mesh": -0.12, "parting_Si2–H4_Å": 1.77, "bonded": "Si to 1 Co; H to 1 Co"}, "top": {"eV_against_the_top_on_the_structures_mesh": 0.0, "parting_Si2–H4_Å": 2.31, "bonded": "Si to 1 Co; H to 1 Co"}, "after": {"eV_against_the_top_on_the_structures_mesh": -0.04, "parting_Si2–H4_Å": 2.59, "bonded": "Si to 1 Co; H to 2 Co"}}, "at_the_top": {"bonds_to_the_slab_Å": {"Si2–Co(s)": [2.33], "H4–Co(s)": [1.53]}, "own_bonds_Å": {"I1–Si2": 2.5, "Si2–H3": 1.49, "Si2–I5": 2.54}, "bader_charge_e": -0.04, "bader_charges_e": {"I1": -0.39, "Si2": 1.51, "H3": -0.61, "H4": -0.17, "I5": -0.38}, "work_function_eV": {"the_layer_alone": 5.66, "with_it": 5.92}, "wavenumbers_cm-1": "428i 29 43 56 62 75 103 226 309 324 448 675 775 1779 2162", "to_the_nearest_spectators_Å": ["H4–Cl(l) 2.39", "Si2–Cl(l) 3.17", "Si2–Cl(l) 3.31"], "structure_Å": "I1 0.00 0.00 2.90; Si2 0.02 -2.11 1.56; H3 -1.18 -2.82 2.06; H4 1.54 -1.60 -0.11; I5 1.67 -3.35 3.05; Co(s) 0.18 -1.93 -0.75; Cl(l) 3.31 -0.51 1.06; Cl(l) -0.05 -5.16 0.70; Cl(l) -3.16 -1.98 0.65"}}, "notes": ["SiH2I2* is bound differently on the clean face (I to 1 Co; Si to 1 Co and 1 Si; H to 1 Co; I to 1 Co and 1 Si), so the two faces' values are of unlike states.", "On the clean face, the Si–H distance is already 2.03 Å in the minimum before the saddle, which is past what counts as a bond. ", "In RPBE the reactant lies above the free molecule at this structure, so barriers and rates from that state mean little there."], "doubts": ["Some of these results are doubtful; see the notes after them."], "notes_on_the_results": {"doubts": ["SiH2I2*, with the layer, moves an atom of the slab by about 1.14 Å, so it doesn't simply lie on the face as that was cut.", "On PET-MAD 12 of 112 starts of SiH2I2* broke up, so it may split where it reaches the slab, as most of those starts put it in a ready hole in the layer. Its state is only the lowest that stayed whole.", "In rev-vdW-DF2 1 of 4 starts of SiH2I2* on the clean face didn't stay as they were. The lowest of those became SiHI2* + H*, 0.06 eV below the given state, which may be short-lived.", "On PET-MAD 35 of 112 starts of SiH2I2* on the clean face broke up, so it may split as it lands. Its state is only the lowest that stayed whole.", "H*, with the layer, moves an atom of the slab by about 1.17 Å, so it doesn't simply lie on the face as that was cut.", "SiHI2*, with the layer, moves an atom of the slab by about 1.15 Å, so it doesn't simply lie on the face as that was cut."]}, "run_times": ["a search for a fragment's layers with the learned potential PET-MAD (114 atoms): 3,923 s on 16 vCPUs (AMD EPYC).", "anneals by molecular dynamics, and relaxations with a learned potential, and not DFT (106 atoms): 85 s on one shared H100.", "relaxations with a learned potential, and not DFT (106 atoms): 1 s on one shared H100.", "rev-vdW-DF2 relaxation of a slab in our DFT code, 5 runs (106 atoms): 100 to 418 s each on 16 vCPUs (AMD EPYC, Intel Xeon).", "rev-vdW-DF2 single point on a slab in our DFT code, with a search for lower electronic states, 3 runs (106 to 111 atoms): 36 to 658 s each on 16 vCPUs (AMD EPYC).", "a search for a fragment's poses with the learned potential PET-MAD (101 atoms): 1,307 s on 16 vCPUs (AMD EPYC).", "a search for a step's saddles with the learned potential PET-MAD, 2 runs (101 to 111 atoms): 2,839 to 3,552 s each on 16 vCPUs (AMD EPYC).", "a search for a fragment's poses among spectators with the learned potential PET-MAD (111 atoms): 2,125 s on 16 vCPUs (Intel Xeon).", "rev-vdW-DF2 search for a saddle and its ends in our DFT code, with the learned potential PET-MAD choosing the steps (111 atoms): 513 s on 16 vCPUs (Intel Xeon).", "r²SCAN+rVV10 single point on a slab in our DFT code, with a search for lower electronic states, 2 runs (106 to 111 atoms): 150 to 188 s each on 16 vCPUs (AMD EPYC).", "optB88-vdW single point on a slab in our DFT code, with a search for lower electronic states, 2 runs (106 to 111 atoms): 56 to 68 s each on 16 vCPUs (AMD EPYC).", "RPBE single point on a slab in our DFT code, with a search for lower electronic states, 2 runs (106 to 111 atoms): 47 to 82 s each on 16 vCPUs (AMD EPYC, Intel Xeon).", "rev-vdW-DF2 force constants of an adsorbate by finite differences in our DFT code (111 atoms): 534 s on 16 vCPUs (AMD EPYC)."]}